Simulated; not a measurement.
{"formula": "BiIrS", "space_group": "P2_13", "property": "elastic stiffness", "method": {"name": "r²SCAN, from the stresses under strains of about 1% with the atoms relaxed, at 0 K", "program": "dft", "known_error": "In our tests of r²SCAN on semiconductors and insulators without moments, the bulk modulus was typically 6% from the measured one (167 crystals), and the shear modulus 4%, mostly too high (57)."}, "notes": ["The constants are the independent ones, in Voigt's notation.", "The first three moduli are a polycrystal's, as Hill's means of Reuss's and Voigt's bounds, and they give the sound speeds and the Debye temperature. The hydrostatic bulk modulus is a single crystal's, in the limit of zero pressure. The minimum conductivity is Cahill's estimate of what vibrations alone would carry in the same solid fully disordered, at high temperature, and isn't the crystal's.", "An elastically stable crystal can still have unstable vibrations.", "The values leave out spin–orbit coupling.", "The remaining notes are on the crystal's structure and ground state.", "Without spin–orbit coupling, the gap in r²SCAN of a compound of Pb, Bi or Po can be far wider than the real one, as it is in PbTe and Bi₂Te₃.", "With spin–orbit coupling a gap in r²SCAN is usually too narrow, so it needn't be nearer the real one than the gap without."], "values": {"bulk_modulus_GPa": 137, "shear_modulus_GPa": 81.9, "young_modulus_GPa": 205, "poisson_ratio": 0.25, "elastically_stable": true, "elastic_constants_GPa": {"C11": 273, "C12": 69.4, "C44": 70.8}, "density_g_per_cm3": 12.2, "hydrostatic_bulk_modulus_GPa": 137, "bulk_modulus_bounds_GPa": [137, 137], "shear_modulus_bounds_GPa": [80.5, 83.2], "universal_anisotropy_index": 0.16, "bulk_over_shear_modulus": 1.68, "young_moduli_along_x_y_z_GPa": [245, 245, 245], "linear_compressibilities_along_x_y_z_per_TPa": [2.43, 2.43, 2.43], "longitudinal_sound_speed_km_per_s": 4.5, "transverse_sound_speed_km_per_s": 2.59, "mean_sound_speed_km_per_s": 2.88, "debye_temperature_K": 317, "minimum_lattice_thermal_conductivity_W_per_m_K": 0.74}, "measured": ["Measured: density 12.41 g/cm³ (pyrite type, 298 K, ordered, X-ray density)."], "structure": {"cell": {"a": 6.185}, "sites": [["Bi", "4a", 0.3713, 0.3713, 0.3713], ["Ir", "4a", 0.0217, 0.0217, 0.0217], ["S", "4a", 0.6176, 0.6176, 0.6176]], "relaxed_in": "r²SCAN", "starting_structure": "a calculated one from the Materials Project"}, "ground_state": {"method": "r²SCAN", "program": "dft", "energy_above_hull_meV_per_atom": 0, "magnetic_order": "none"}, "run_times": {"this_property": ["r²SCAN relaxation in a fixed cell for the elastic constants, 2 runs (12 atoms, 5×5×5 k-mesh, 5 steps): 31 to 37 s each on 16 vCPUs (AMD EPYC)."]}}